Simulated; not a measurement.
{"material": "amorphous La₅₀Nb₃₇Ba₁₃ oxide", "nominal_atomic_percent": {"Ba": 4.63, "La": 17.83, "Nb": 13.19, "O": 64.35}, "how_its_cells_were_made": "The learned potential PET-MAD-S 1.6 cooled 6 melts of about 99 atoms (starting temperature 3900 to 4400 K) at 86 to 98 K/ps, with its pressure corrected to DFT's, to 45% of their starting temperature, and then to 300 K in a few ps. VASP, in r²SCAN+rVV10 without spin, then relaxed each glass's atoms and volume at 0 K. Springs kept the hot anions from pairing. So fast a quench leaves more disorder than a real glass has, and the composition may really crystallise or unmix.", "cell": "Number 6 of 6. One cell's values scatter about the glass's.", "atoms_in_the_cell": {"Ba": 4, "La": 19, "Nb": 13, "O": 65}, "structure": {"method": "A learned potential's quench, last relaxed in r²SCAN+rVV10 by our DFT code.", "cubic_cell_side_angstrom": 11.815, "positions_angstrom": {"Ba": [[5.14, 4.84, 2.26], [10.28, 4.11, 6.07], [10.5, 9.14, 2.51], [8.42, 2.52, 2.22]], "La": [[6.51, 9.99, 7.55], [4.32, 3.48, 8.18], [7.6, 1.78, 8.74], [3.06, 10.29, 6.9], [4.11, 7.74, 4.18], [0.71, 7.69, 9.65], [4.18, 7.23, 10.98], [9.14, 8.04, 6.37], [6.59, 8.34, 1.49], [8.73, 8.5, 10.27], [1.34, 6.31, 1.88], [1.59, 1.67, 5.8], [10.6, 0.28, 11.49], [1.95, 4.0, 10.9], [7.34, 5.64, 8.77], [3.51, 11.29, 3.23], [5.68, 1.76, 5.41], [3.97, 11.42, 10.69], [11.21, 10.45, 7.79]], "Nb": [[10.39, 4.24, 10.21], [0.6, 7.99, 5.5], [0.25, 2.65, 2.51], [6.91, 10.6, 4.02], [5.35, 2.89, 11.25], [7.34, 11.46, 11.33], [1.27, 9.98, 0.15], [6.58, 5.29, 5.35], [9.27, 5.89, 0.84], [3.86, 6.85, 7.48], [9.13, 0.4, 5.77], [0.84, 1.28, 9.18], [2.64, 4.88, 5.48]], "O": [[4.55, 10.58, 8.66], [9.24, 3.8, 8.79], [2.91, 5.43, 3.67], [10.93, 1.69, 1.49], [4.71, 5.8, 5.79], [8.43, 2.0, 6.45], [7.35, 9.19, 5.29], [0.01, 9.94, 10.4], [8.67, 0.21, 3.98], [11.8, 5.33, 9.73], [2.76, 10.91, 1.03], [6.0, 1.03, 10.64], [3.69, 2.24, 10.52], [4.4, 4.57, 11.48], [1.11, 8.95, 7.18], [1.46, 1.54, 3.43], [10.96, 0.75, 5.91], [3.48, 0.43, 5.48], [6.69, 3.77, 4.29], [8.23, 5.83, 6.18], [1.03, 4.01, 5.46], [8.87, 10.39, 11.78], [2.77, 9.62, 4.64], [1.79, 2.69, 8.39], [8.4, 1.2, 11.68], [10.99, 9.27, 5.34], [1.5, 0.43, 10.67], [7.79, 5.27, 1.69], [6.51, 7.67, 11.02], [1.22, 3.87, 1.38], [7.62, 7.96, 8.19], [5.77, 0.35, 3.51], [3.61, 3.25, 5.75], [5.36, 9.6, 3.36], [5.0, 6.04, 8.77], [6.35, 4.24, 7.08], [5.89, 2.65, 1.16], [11.78, 10.9, 1.21], [2.4, 6.94, 5.87], [5.61, 1.63, 7.75], [9.24, 6.01, 10.56], [10.39, 8.35, 8.54], [4.66, 8.39, 6.65], [2.03, 6.2, 11.33], [0.74, 8.33, 0.78], [1.4, 0.09, 7.75], [10.85, 0.69, 9.02], [5.91, 10.52, 0.29], [10.77, 6.11, 1.89], [6.36, 6.57, 3.97], [11.64, 2.73, 10.38], [9.03, 10.75, 7.0], [2.68, 9.27, 10.78], [6.87, 11.62, 5.84], [10.8, 3.36, 3.62], [2.8, 5.14, 7.5], [4.39, 7.29, 1.58], [6.48, 3.59, 9.88], [11.24, 6.67, 6.01], [7.61, 10.99, 9.51], [9.86, 4.03, 0.19], [7.95, 9.89, 2.65], [8.9, 7.76, 0.79], [0.89, 7.75, 3.66], [2.87, 7.68, 8.76]]}}, "density": {"method": "The volume that VASP's r²SCAN+rVV10 gave after the learned potential's quench.", "known_error": "It was 4% from the measured density (root mean square) in 45 oxide glasses and dense films.", "g_per_cm3": 5.47}, "thermal_conductivity": {"method": "Calculated by the harmonic theory of Allen and Feldman, in r²SCAN+rVV10 without spin, by our plane-wave PAW DFT code. That relaxed the cell's atoms again at its volume, to 0.003 eV/Å, and found its force constants by perturbation theory, at 500 eV and Γ. They were interpolated to 4×4×4 wavevectors, with the long-ranged forces of the Born charges. A mode's diffusivity sums its couplings to the others by the heat flux, and we gave that sum's delta function a Gaussian's standard deviation of 0.88 meV, which is four spacings of the lower half of the modes. The modes have Bose–Einstein statistics, and the structure is frozen at every temperature. Anharmonicity, the long free paths of sound waves, any electrons' heat and a film's interfaces are left out.", "known_error": "It usually reads low, and it failed its check on films. For about 55 bulk oxide glasses at room temperature, it gave a median 0.8 of the measured value, and 0.65 to 1.1 for eight in ten. About a quarter of those were measured as diffusivities, which we multiplied by our own heat capacities. For 19 oxide and nitride films the median was 0.8 too, but that range was 0.5 to 1.6, and it predicted the changes between one laboratory's films no better than assuming none. In–Zn and In–Ga–Zn oxides read 0.45 to 0.75, and no oxide of Hf or Zr could be checked. Other temperatures are nearly unchecked, and the cold values can be much lower still, as Si₃N₄'s was at 100 K.", "at_300_k_w_per_m_k": 0.635, "along_x_y_and_z_at_300_k_w_per_m_k": [0.669, 0.645, 0.592], "by_temperature_w_per_m_k": {"100 K": 0.359, "150 K": 0.468, "200 K": 0.544, "250 K": 0.597, "300 K": 0.635, "400 K": 0.683, "500 K": 0.709, "600 K": 0.725}}, "dielectric_response": {"method": "Perturbation theory in r²SCAN+rVV10 by our DFT code, on a shifted 2×2×2 mesh, with the ions' part from the harmonic modes at Γ. One soft mode can dominate that part in a cell.", "known_error": "These weren't themselves checked against measurements. In 356 oxide cells both constants were a median 2% above those of a method in VASP, whose static constant erred by about 25% against measured oxides. That one was 1.6 to 1.8 times too high for five of nine films with much La or Zr, and only 0.4 to 0.6 of the four highest measured constants, those of Nb₂O₅, SrTa₂O₆, LaLuO₃ and a bismuth borate.", "electronic_dielectric_constant": 4.04, "static_dielectric_constant": 19.3, "mean_born_charges_e": {"Ba": 2.9, "La": 4.16, "Nb": 5.05, "O": -2.4}}, "run_times": ["r²SCAN+rVV10 relaxation, perturbation theory with a field and Allen–Feldman sums in our DFT code (101 atoms): 755 s on 16 vCPUs (AMD EPYC)."]}